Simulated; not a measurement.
{"formula": "BaRuO3", "space_group": "R-3m", "property": "vacancy", "of": {"defect": "Ru vacancy", "charge": 0}, "method": {"name": "r²SCAN supercell, relaxed in a fixed cell", "program": "dft", "known_error": "In 25 pure metals the vacancy's energy was 0.3 eV from the measured one on average and up to 1.1 eV off; no alloy or metallic compound was checked, and of magnetic compounds only two oxides, whose O vacancies were 0.3 and 0.9 eV too high."}, "notes": ["Those differ slightly, which adds to the error of any difference between the runs, and can by itself fail a check.", "An element's sites are numbered in the order in which the structure lists them.", "The remaining notes are on the crystal's structure and ground state.", "Without a U, r²SCAN can turn an insulating oxide or halide with moments into a metal.", "r²SCAN can give a metal moments that are too large, or that the real one lacks, and can choose the wrong order."], "caution": "The crystal's structure or ground state is in some doubt; see the notes after the results.", "values": {"formation_energy_with_its_atom_put_in_its_element_eV": null, "element_as": null, "change_of_net_moment_muB": null}, "structure": {"cell": {"a": 5.771, "c": 21.549}, "sites": [["Ba", "3a", 0, 0, 0], ["Ba", "6c", 0, 0, 0.218], ["Ru", "3b", 0, 0, 0.5], ["Ru", "6c", 0, 0, 0.3832], ["O", "9e", 0.5, 0, 0], ["O", "18h", 0.1563, 0.8437, 0.5584]], "relaxed_in": "r²SCAN", "starting_structure": "a calculated one from the Materials Project"}, "ground_state": {"method": "r²SCAN", "program": "dft", "energy_above_hull_meV_per_atom": 0, "magnetic_order": "ferrimagnetic", "kind_of_order_is_decided_in_this_method": false}, "notes_on_the_results": {"notes": ["Its energy isn't settled. It changes the moments of atoms over 5.7 Å away by up to 0.4 μB, so the supercell has left the crystal's magnetic state. In a supercell of 60 atoms that repeats every 9.8 Å, the calculation gave 1.31 eV for the vacancy on Ru1, against hcp Ru (space group P6_3/mmc). The cell's net moment changed by +2.55 μB. A lone vacancy's energy in this crystal may be very different, so nothing here counts as a value. A learned potential (PET-OMat) gave DFT its first guess.", "The remaining notes are on the crystal's structure and ground state.", "The magnetic order is undecided, since the states that were compared may fill their orbitals differently.", "A distortion to a lower symmetry strains the crystal by up to 0.5% and shifts atoms by up to 0.03 Å, which is averaged out in the structure that is given.", "The ground state leaves out spin–orbit coupling, which is strong on Ru, and can change or remove the moments, and with them the order and any gap."]}, "run_times": {"this_property": ["The learned potential PET-OMat, relaxations of a supercell with a vacancy (59 atoms, 2 defect positions): 52 s on 16 vCPUs (Intel Xeon).", "r²SCAN relaxation in a fixed cell, 3 runs (59 atoms, 24 k-points, spin-polarised): from 2.6 min (9 steps) to 4.3 min (13 steps) on 16 vCPUs (AMD EPYC), summing to 11 min.", "r²SCAN single point, 6 runs (spin-polarised): from 11 s (15 atoms, 96 k-points) to 7.1 min (59 atoms, 175 k-points) on 16 vCPUs (AMD EPYC), summing to 19 min.", "r²SCAN relaxation in a fixed cell (60 atoms, 24 k-points, spin-polarised, 8 steps): 11 min on 16 vCPUs (AMD EPYC).", "Together these used 11 vCPU-hours.", "Its runs, timed or not, include those on the perfect crystal, but not any shared ones behind its element's energy."]}}